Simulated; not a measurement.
{"formula": "Zr2Ni15Zn2", "space_group": "R-3m", "property": "magnetic ground state among collinear orders", "method": {"name": "r²SCAN", "program": "dft", "known_error": "On metals of V to Ni other than oxides and halides in our tests, it told rightly whether a magnet has a net moment or is an antiferromagnet in 82 of 96, made strong magnets' net moments 14% too large on average, and gave moments to 13 of 22 that have no magnetic order. Its competing phases and elements may have used any of our builds. Put on one zero, their energies agreed within 0.13 meV per atom in nine of ten, but about one magnetic run in fifty ended in another state."}, "notes": ["The moments are spins alone, and a site's is that within a sphere whose radius is about 0.4 of its atom's shortest bond.", "A label such as Ni1 counts that element's sites, in the structure's order.", "Moments that are too large can reverse the polarisation's sign, as they do in iron.", "In our tests r²SCAN made most magnetic metals' net moments too large, a few by over half. A weak moment can be several times too large, and even a large one may not be real."], "caution": "Some of these results are doubtful; see the notes after them.", "values": {"magnetic_order": "ferromagnetic", "kind_of_order_is_decided_in_this_method": true, "net_moment_μB_per_formula_unit": 4.79, "magnetisation_T": 0.25, "site_moments_μB": {"Zr": -0.09, "Ni1": 0.39, "Ni2": 0.35, "Ni3": 0.41}, "spin_polarisation_at_fermi_level_percent": -44, "list_of_orders": [{"order": "parallel spins", "energy_meV_per_magnetic_atom": 0}, {"order": "spins opposed in none of the Ni2–Ni2 pairs at 2.51 Å and all at 3.11 Å (0.2 μB on only 3/5 of the Ni)", "energy_meV_per_magnetic_atom": 16.3}, {"order": "spins opposed in all of the Ni2–Ni2 pairs at 2.51 Å and all at 3.11 Å (0.2 μB on only 2/5 of the Ni)", "energy_meV_per_magnetic_atom": 16.6}, {"order": "no moments", "energy_meV_per_magnetic_atom": 17.4}]}, "structure": {"cell": {"a": 8.119, "c": 11.967}, "sites": [["Zr", "6c", 0, 0, 0.3485], ["Ni", "9d", 0.5, 0, 0.5], ["Ni", "18f", 0.3086, 0, 0], ["Ni", "18h", 0.1647, 0.8353, 0.4892], ["Zn", "6c", 0, 0, 0.1007]], "relaxed_in": "r²SCAN", "starting_structure": "a calculated one from the Alexandria database"}, "ground_state": {"method": "r²SCAN", "program": "dft", "energy_above_hull_meV_per_atom": 67}, "notes_on_the_results": {"notes": ["By their coarse meshes of k-points, the list's energies can be several meV off.", "The polarisation is averaged over about 0.1 eV, and is negative since it favours the minority spin.", "DFT often gives a metal weak moments that the real one lacks, so this one's may not be real.", "This is the lowest state found from 13 collinear starts. The list's distances and energies, per Ni, are from rougher runs with fewer k-points, on the structure relaxed from parallel spins. With the two compared states relaxed and with the full k-points, the best other state lies 14.6 meV per Ni higher."]}}